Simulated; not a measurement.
{"formula": "Ca5Rh12Ga7", "space_group": "R-3m", "property": "electric field gradients and quadrupole couplings", "method": {"name": "r²SCAN", "program": "dft", "known_error": "In our tests on 74 crystals, 83 quadrupole couplings of various elements lay typically 10% from the measured ones, and within 25% four times in five, though small ones can be far off."}, "notes": ["The gradients are for atoms at rest. Vzz is the tensor's principal value of largest size. A coupling is the size of eQVzz/h, for the isotope's tabulated quadrupole moment Q (Stone, IAEA, INDC(NDS)-0833, 2021). A site's number counts its element's sites in the structure's order."], "values": {"sites": {"Ca1": {"Vzz_1e21_V_per_m2": 0.93, "asymmetry": 0.0, "isotope": "43Ca", "quadrupole_coupling_size_MHz": 0.918, "highest_NQR_line_MHz": 0.197}, "Ca2": {"Vzz_1e21_V_per_m2": 1.44, "asymmetry": 0.0, "isotope": "43Ca", "quadrupole_coupling_size_MHz": 1.42, "highest_NQR_line_MHz": 0.305}, "Ca3": {"Vzz_1e21_V_per_m2": 0.69, "asymmetry": 0.0, "isotope": "43Ca", "quadrupole_coupling_size_MHz": 0.681, "highest_NQR_line_MHz": 0.146}, "Rh1": {"Vzz_1e21_V_per_m2": -8.85, "asymmetry": 0.25}, "Rh2": {"Vzz_1e21_V_per_m2": -6.98, "asymmetry": 0.57}, "Ga1": {"Vzz_1e21_V_per_m2": -8.25, "asymmetry": 0.0, "Vzz_axis": "along c", "isotope": "69Ga", "quadrupole_coupling_size_MHz": 34.1, "highest_NQR_line_MHz": 17.1}, "Ga2": {"Vzz_1e21_V_per_m2": -10.2, "asymmetry": 0.0, "Vzz_axis": "along c", "isotope": "69Ga", "quadrupole_coupling_size_MHz": 42.1, "highest_NQR_line_MHz": 21.1}, "Ga3": {"Vzz_1e21_V_per_m2": -9.19, "asymmetry": 0.0, "Vzz_axis": "along c", "isotope": "69Ga", "quadrupole_coupling_size_MHz": 38.0, "highest_NQR_line_MHz": 19.0}, "Ga4": {"Vzz_1e21_V_per_m2": -9.68, "asymmetry": 0.0, "Vzz_axis": "along c", "isotope": "69Ga", "quadrupole_coupling_size_MHz": 40.0, "highest_NQR_line_MHz": 20.0}}}, "structure": {"cell": {"a": 5.57, "c": 46.109}, "sites": [["Ca", "3a", 0, 0, 0], ["Ca", "6c", 0, 0, 0.0768], ["Ca", "6c", 0, 0, 0.151], ["Rh", "18h", 0.1647, 0.8353, 0.2092], ["Rh", "18h", 0.1658, 0.8342, 0.3747], ["Ga", "3b", 0, 0, 0.5], ["Ga", "6c", 0, 0, 0.2505], ["Ga", "6c", 0, 0, 0.3332], ["Ga", "6c", 0, 0, 0.4169]], "relaxed_in": "r²SCAN", "starting_structure": "a guess, made by putting other elements into another crystal's structure, and relaxing or resizing it with learned potentials"}, "ground_state": {"method": "r²SCAN", "program": "dft", "energy_above_hull_meV_per_atom": 0, "magnetic_order": "none"}, "notes_on_the_results": {"notes": ["By Löwdin's projections, Ga2's p orbital along the axis of Vzz holds 0.86 electrons, and the two across it 0.69 each on average; Ga3's p orbital along the axis of Vzz holds 0.82 electrons, and the two across it 0.70 each on average; Ga4's p orbital along the axis of Vzz holds 0.81 electrons, and the two across it 0.67 each on average. These counts move charge from anions to cations, so they compare only between sites with like neighbours, and to about 0.03 electron. In our tests an imbalance of under 0.2 electron followed the gradient poorly.", "At Ca1, Ca2, Ca3, Rh1 and Rh2, a coarser mesh of k-points may change the gradient by up to a quarter, or by 0.04 × 10²¹ V/m² where it is small."]}, "run_times": {"this_property": ["r²SCAN single point with electric field gradients, 2 runs (24 atoms): 26 s (338 k-points) and 42 s (578 k-points) on 16 vCPUs (Intel Xeon).", "r²SCAN single point (24 atoms, 338 k-points): 24 s on 16 vCPUs (AMD EPYC).", "Together these used 25 vCPU-minutes."]}}